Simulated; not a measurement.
{"formula": "Gd4Zr3O12", "space_group": "P-1", "property": "thermal expansion", "method": {"name": "the quasi-harmonic approximation to first order (Grüneisen's relation), by finite displacements in r²SCAN", "program": "The DFT code for the forces and stresses, with our own scripts for the phonons and their sums", "known_error": "In our test of r²SCAN on 31 insulators without moments, mostly simple and all bonded in three dimensions, the mean coefficient near 300 K was typically 9% from the measured one, and nine in ten were within 20%, while the seven whose axes were compared, all uniaxial, were typically 1 × 10⁻⁶/K off along an axis and 4 at worst, which a crystal that expands more may exceed."}, "notes": ["The phonons are frozen waves at one special wavevector, in a supercell of 38 atoms, with the crystal pulled and pushed by up to 0.8%.", "The modes and the stiffness are kept as at 0 K, so above 300 K a real crystal's coefficient usually rises further than these do.", "The full quasi-harmonic approximation, which lets the crystal soften as it swells and here, as a simplification, takes each frequency as a straight line in the strain, tends to overshoot in insulators.", "The listed modes are at the volume of 0 K, and their Grüneisen parameters are for pressure from all sides. A single mode's is less sure than a group's, above all at a low frequency.", "Left out are defects, melting and other changes of phase, and any anharmonicity beyond the modes' shift with strain.", "The spins are held in their order of 0 K at every temperature, so the change of volume as that order is lost, as in Invar, is left out too, as is their heat capacity.", "Heat's excitation of an ion's low-lying d or f levels isn't calculated, so where such levels are unequally filled the axes can be far off.", "A mean coefficient is over the directions, and at one temperature unless a range is named. The bulk moduli are Reuss's bound. Those at 0 and 300 K are the static lattice's at those temperatures' volumes, so they have only the softening that comes from swelling. The modes are grouped by frequency, and their Grüneisen parameters are weighted by heat capacity. Those, the thermal pressures and any compliances are at the volume of 0 K with zero-point motion, and the mean coefficient is the thermal pressure over three times the modulus there.", "Wavevectors q are in the reciprocal axes of the conventional cell.", "The remaining notes are on the crystal's structure and ground state.", "The gap in r²SCAN is typically 20 to 30% too narrow, by our tests.", "r²SCAN can choose the wrong magnetic order, or give one to a crystal that really has none."], "caution": "Some of these results are doubtful; see the notes after them.", "values": {"mean_linear_expansion_at_300_K_1e-6_per_K": 6.7, "expansion_by_axis_at_300_K_1e-6_per_K": {"a": 9.1, "b": 7.2, "c": 3.7}, "principal_expansions_at_300_K_1e-6_per_K": [3.7, 7.2, 9.2], "mean_linear_expansion_by_temperature_1e-6_per_K": {"100 K": 2.6, "200 K": 5.4, "300 K": 6.7, "400 K": 7.3, "500 K": 7.7, "700 K": 8.0, "1000 K": 8.2, "1300 K": 8.3}, "mean_linear_expansion_from_300_to_1000_K_1e-6_per_K": 7.8, "fully_quasi_harmonic_expansion_at_300_K_1e-6_per_K": 6.9, "mean_gruneisen_parameter_at_300_K": 1.35, "mean_frequency_by_third_of_the_modes_cm-1": {"lowest": 135, "middle": 313, "highest": 520}, "gruneisen_parameter_by_third_of_the_modes": {"lowest": 1.2, "middle": 1.6, "highest": 1.3}, "part_of_mean_expansion_by_third_of_the_modes_1e-6_per_K": {"lowest": 2.4, "middle": 2.7, "highest": 1.6}, "thermal_pressure_at_300_K_MPa_per_K": 3.2, "zero_point_swelling_percent_of_volume": 0.59, "volume_at_300_K_Å3_per_atom": 13.81, "density_at_300_K_g_per_cm3": 6.93, "static_bulk_modulus_GPa": 165, "bulk_modulus_at_0_K_GPa": 162, "bulk_modulus_at_300_K_GPa": 160, "heat_capacity_at_constant_pressure_at_300_K_J_per_K_mol_atoms": 20.1, "specific_heat_at_300_K_J_per_g_K": 0.35, "calculated_wavevectors": [{"at": "q = (0, 0, 1/2)", "modes_as_cm-1_and_gruneisen_parameter": [[67, 0.1], [76, 0.4], [76, 0.6], [85, 0.8], [99, 1.7], [102, -0.9], [114, 2.4], [119, 1.0], [119, 1.5], [128, 2.2], [139, 1.2], [145, 1.2], [146, 1.4], [167, 2.0], [174, 1.7], [191, 0.87], [197, 2.16], [209, 1.69], [220, 0.87], [232, 1.59], [238, 0.91], [253, 1.67], [258, 1.97], [269, 1.74], [279, 1.34], [295, 1.68], [300, 1.46], [303, 1.94], [316, 1.95], [320, 1.48], [331, 1.84], [338, 1.47], [348, 1.27], [362, 1.54], [365, 1.31], [367, 1.65], [382, 1.33], [398, 1.43], [402, 1.21], [417, 1.05], [419, 1.37], [425, 1.11], [447, 1.6], [460, 1.55], [470, 1.68], [476, 1.55], [485, 1.22], [503, 1.53], [510, 1.41], [526, 1.25], [537, 1.27], [553, 1.19], [613, 1.22], [633, 1.09], [641, 1.01], [667, 0.94], [704, 1.03]]}]}, "structure": {"cell": {"a": 6.37, "b": 6.435, "c": 6.637, "alpha": 99.89, "beta": 98.14, "gamma": 99.84}, "sites": [["Gd", "2i", 0.3005, 0.1345, 0.6091], ["Gd", "2i", 0.3849, 0.6997, 0.8665], ["Zr", "1a", 0, 0, 0], ["Zr", "2i", 0.1525, 0.601, 0.3321], ["O", "2i", 0.0153, 0.6805, 0.8766], ["O", "2i", 0.0785, 0.9069, 0.2991], ["O", "2i", 0.1688, 0.4316, 0.5743], ["O", "2i", 0.312, 0.0637, 0.9406], ["O", "2i", 0.4077, 0.8094, 0.5629], ["O", "2i", 0.4126, 0.5841, 0.1814]], "relaxed_in": "r²SCAN", "starting_structure": "a guess, made by putting other elements into another crystal's structure, and relaxing or resizing it with learned potentials"}, "ground_state": {"method": "r²SCAN", "program": "dft", "energy_above_hull_meV_per_atom": 0, "magnetic_order": "antiferromagnetic", "kind_of_order_is_decided_in_this_method": false}, "notes_on_the_results": {"notes": ["The wavevectors were chosen by the learned potential PET-OMat, which gives 7.9 × 10⁻⁶/K for the mean coefficient at 300 K, on a structure that the potential relaxed and DFT didn't.", "This set is a coarse one, and no finer set could be had, so how much is missed by sampling so few wavevectors isn't known.", "The Grüneisen parameter of each group of modes may be off by 0.4 or more.", "Modes with a negative Grüneisen parameter cancel 1% of what the rest adds to the mean coefficient.", "In so low a symmetry the expansion's principal directions needn't be the cell's axes. That of the lowest coefficient lies at 82° to a, 80° to b and 0° to c, and that of the highest at 8° to a, 80° to b and 90° to c. At the rate that holds at 300 K, α changes by −0.04°, β changes by −0.04° and γ changes by +0.03° for each 1000 K.", "In DFT the crystal has no imaginary mode at the wavevectors that were calculated for these numbers, near the volume that zero-point motion gives it. It is stable throughout the zone in the learned potential PET-OMat, on a structure that the potential relaxed and DFT didn't.", "A separate calculation of its harmonic spectrum, by frozen waves, found no imaginary mode at its own wavevectors.", "The remaining notes are on the crystal's structure and ground state.", "Learned potentials relaxed some other structures of this formula and put them higher, and DFT didn't calculate them, so one may still be lower.", "The magnetic order is undecided, since the lowest states are too close to rank with confidence."]}, "run_times": {"this_property": ["The learned potential PET-OMat, relaxation, and quasi-harmonic phonons in supercells (19-atom unit cell): 2.7 min on 16 vCPUs (Intel Xeon).", "r²SCAN single point, 472 runs (38 atoms, spin-polarised): from 29 s (24 k-points) to 2.7 min (50 k-points) on 16 vCPUs, summing to 5.6 h.", "Together these used 90 vCPU-hours."]}}